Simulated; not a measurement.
{"property": "local vibrational modes of a defect", "host": "rhombohedral LaAlO₃", "formula": "LaAlO3", "defect": "Ca on a site of La paired with N on a site of O", "symbol": "Ca_La–N_O", "charge": "+2", "space_group_of_the_host": "R-3c", "series": ["Local modes of N on a site of O paired with another defect, in rhombohedral LaAlO₃", "Local modes of Ca_La–N_O in rhombohedral LaAlO₃, by charge", "Local modes of Ca_La–N_O(+2) across hosts"], "method": "Every value is calculated by DFT, and not measured, in the plane-wave PAW program VASP 6.6.1, and is in the meta-GGA r²SCAN unless it's under another method's name. The cell has 80 sites, on the lattice of r²SCAN in our DFT code, with one mean-value k-point, a cutoff of 500 eV and the PAW files Al, Ca_sv_GW, La_GW, N_GW_new and O_GW_new. Its charge has a uniform background, and its forces no correction for that. Each run began with a rough one in PBEsol, from neutral atoms, whose mismatch in charge can set off a BRMIX warning there. The form and spin that it starts from were the lowest at this charge in HSE06, in a search of many sites, shapes and spins in our DFT code, on an earlier build, in which this charge is stable for some Fermi levels. That leaves out states whose carrier spreads into the host's bands. Such a search misses a lower form in about 4% of cases. r²SCAN relaxed that start, and moved the light atom (N#1) by ±0.02 Å along three axes. The other force constants began as the perfect supercell's in r²SCAN, with guessed springs for new bonds. Those that a local mode needs were then calculated, by further moves along it, until at least 95% of it lay along calculated moves. That analysis is by our own code. To compare methods, the screened hybrid HSE06 and the GGAs PBEsol and RPBE were each set to relax the defect in that cell, and to move it there along the highest of those modes, up to three (only the highest of a degenerate set), allowing for a small change in their shape. All keep that one lattice. Each method's own would change its values. There is no dispersion term, spin–orbit coupling, temperature or zero-point expansion of the lattice.", "lab_check": "For modes of heavier atoms, r²SCAN passed a check against 45 measured lines in semiconductors, with none in an oxide. It found no mode for one. Its harmonic values of the rest were 2.0% off on average and 9% at worst, and its changes between defects in one host were 8% off, with the right sign in 269 of the 270 that were over 3%. HSE06 was about 2% off, and PBEsol and RPBE 3 to 4% too low. Over both H and heavier atoms, 45 isotope shifts were 4.6% off. Most of the measured lines were read in abstracts, reviews and tables, and no mode in a gap of the host's bands was among them.", "known_error": "In 95 defects in oxides, nitrides and other crystals with wide gaps, a cell of about twice this size changed local modes by 0.5% on average and 2.6% at most, but for one that relaxed otherwise. A 2×2×2 k-mesh changed those of about 120 defects by 0.2% on average and 3% at most. Harder PAW files at 950 eV changed 115 defects' modes by 0.5% on average and 7% at most. Moving every atom changed three defects' by at most 0.2%. A mode near a band's edge can count as local in one cell and not in another, and one can be missed if it's weakly localised, above all in a gap, or if it lies mostly on a displaced neighbour. Under 1,000 cm⁻¹ HSE06's values, which come from its forces, are now and then rough. ", "definitions": "A local mode here lies outside the perfect crystal's phonon bands (over 1% above their top, or in a gap and 2.5% clear of them), and has at least 30% of its kinetic energy on the light atoms and their neighbours. The defect's other atoms may have modes of their own, which are given apart, and only where they were calculated and lie over 2% above the bands. The point group is that of the atoms within about 3 Å of the defect, to 0.05 Å. Modes that it makes degenerate are given as one, at their mean, since the cell's shape and its k-points can split them, and can lower the point group too. Wavenumbers are harmonic unless they're called anharmonic, and are for each element's commonest isotope. Whether a mode shows in infrared absorption or Raman scattering isn't calculated. A light atom's force constants and own wavenumbers are with every other atom held, along its three principal axes, and aren't lines of a spectrum. Its quartiles are those of the wavenumbers among which its kinetic energy along that axis is shared once all atoms move. Inside the host's bands these are rough, since they rest mostly on the perfect crystal's force constants, and are no sharp lines. A small v is a vacancy.", "notes": ["In the search this charge was stable over less than 0.15 eV of Fermi levels in HSE06 and not stable in r²SCAN, so it may not occur in equilibrium."], "structure_in_r²SCAN": {"shape": "One N lies between the sites, with 2 O at 1.51 Å, 1 Al at 1.85 Å, 1 Ca at 2.29 Å and 1 La at 3.14 Å. One Ca lies 0.44 Å from a 12-fold site of La, with 1 N at 2.29 Å, 9 O at 2.36 to 2.82 Å and 1 Al at 2.90 Å. A 6-fold site of O is empty, 1.56 Å from the N and 2.92 Å from the Ca. Those two atoms are 2.29 Å apart.", "point_group": "C1", "atoms_Å": {"N#1": "0.000 0.000 0.000", "O#2": "0.115 0.099 1.499", "O#3": "1.318 -0.582 -0.452", "Al#4": "-0.082 -1.760 0.551", "Ca#5": "-0.022 2.154 -0.791", "La#6": "2.714 0.235 1.564", "O#7": "1.143 -2.462 1.551"}, "largest_force_left_eV/Å": 0.008}, "electrons_in_r²SCAN": {"net_spin_μB": 0, "least_gap_within_one_spin_at_the_k_point_eV": 3.99, "energies_of_other_net_spins_above_it_unrelaxed_eV": {"2 μB": 3.56}}, "top_of_the_host's_phonon_bands_in_r²SCAN": "767 cm⁻¹, from the force constants of a perfect cell of 160 sites. Those lack the long-range field of the longest longitudinal optical waves, which may lie higher, or in a gap. Without that field a gap among the optical bands can also close, and a mode in it then isn't listed.", "local_modes": [{"r²SCAN_wavenumber_cm⁻¹": 912, "degeneracy": 1, "lies": "19% above the host's phonon bands", "shares_of_its_kinetic_energy": {"N#1": 0.56, "Al#4": 0.14, "O#2": 0.1, "O#3": 0.09, "O#7": 0.08}, "moves_for_a_longest_of_1": {"N#1": "-0.48 0.69 -0.55", "O#2": "0.13 0.00 0.37", "O#3": "0.36 -0.13 -0.01", "Al#4": "0.02 -0.34 0.13", "Ca#5": "-0.01 -0.06 0.02", "O#7": "-0.25 0.15 -0.21"}, "changes_of_bonds_with_those_moves": {"N#1–O#2": 0.91, "N#1–O#3": 0.88, "N#1–Al#4": 1.16, "N#1–Ca#5": -0.9, "N#1–La#6": 0.64}, "direction_of_N#1's_move": "57° from the c axis", "isotopes_in_r²SCAN": [{"change": "¹⁵N in place of ¹⁴N at N#1", "wavenumber_cm⁻¹": 897, "shift_cm⁻¹": -15.1}], "by_method_cm⁻¹": {"r²SCAN": 912, "HSE06": 948, "PBEsol": 896, "RPBE": 893}, "methods'_range_as_%_of_their_mean": 6.1}, {"r²SCAN_wavenumber_cm⁻¹": 879, "degeneracy": 1, "lies": "15% above the host's phonon bands", "motion": "It's mostly a motion of other atoms, with under a tenth of its kinetic energy on N#1.", "shares_of_its_kinetic_energy": {"O#7": 0.6, "Al#4": 0.17, "N#1": 0.08, "O#2": 0.04, "O#3": 0.04}, "moves_for_a_longest_of_1": {"N#1": "-0.28 0.15 -0.23", "O#2": "0.07 0.05 0.24", "O#3": "0.24 -0.05 -0.04", "Al#4": "-0.32 0.11 -0.24", "O#7": "0.72 -0.38 0.58"}, "changes_of_bonds_with_those_moves": {"N#1–O#2": 0.49, "N#1–O#3": 0.47, "N#1–Ca#5": -0.25, "N#1–La#6": 0.35}, "isotopes_in_r²SCAN": [{"change": "¹⁵N in place of ¹⁴N at N#1", "wavenumber_cm⁻¹": 875, "shift_cm⁻¹": -4.0}, {"change": "¹⁸O in place of ¹⁶O at O#7", "wavenumber_cm⁻¹": 848, "shift_cm⁻¹": -30.4}], "by_method_cm⁻¹": {"r²SCAN": 879, "HSE06": 876, "PBEsol": 848, "RPBE": 860}, "methods'_range_as_%_of_their_mean": 3.6}], "modes_above_the_bands_on_the_defect's_other_atoms": [{"r²SCAN_wavenumber_cm⁻¹": 828, "atom_with_the_largest_share": "O (46%), 2.9 Å from the nearest light atom, with Al at 1.75 Å, Al at 1.91 Å, La at 2.57 Å, La at 2.63 Å and La at 2.90 Å"}, {"r²SCAN_wavenumber_cm⁻¹": 821, "atom_with_the_largest_share": "O (42%), 2.9 Å from the nearest light atom, with Al at 1.75 Å, Al at 1.91 Å, La at 2.59 Å, La at 2.60 Å and La at 2.90 Å"}, {"r²SCAN_wavenumber_cm⁻¹": 812, "atom_with_the_largest_share": "O (53%), 5.2 Å from the nearest light atom, with Al at 1.78 Å, Al at 1.88 Å, La at 2.50 Å, La at 2.70 Å and La at 2.71 Å"}], "light_atoms_in_r²SCAN": [{"atom": "N#1", "neighbours_Å": {"O#2": 1.507, "O#3": 1.51, "Al#4": 1.846, "Ca#5": 2.295, "La#6": 3.141}, "principal_axes": [{"axis": "-0.40 0.76 -0.52", "force_constant_eV/Å²": 29.8, "own_wavenumber_cm⁻¹": 760, "quartiles_cm⁻¹": [430, 910, 910]}, {"axis": "0.76 0.59 0.27", "force_constant_eV/Å²": 16.1, "own_wavenumber_cm⁻¹": 560, "quartiles_cm⁻¹": [300, 530, 720]}, {"axis": "-0.51 0.29 0.81", "force_constant_eV/Å²": 9.42, "own_wavenumber_cm⁻¹": 428, "quartiles_cm⁻¹": [130, 290, 610]}]}], "bonds_by_method_Å": {"mean from N#1 to O#2 and O#3": {"r²SCAN": 1.508, "HSE06": 1.479, "PBEsol": 1.5, "RPBE": 1.517}}, "host_crystal": {"primitive_cell_Å": ["-2.6844 1.5498 4.3704", "-2.6844 -1.5498 -4.3704", "0.0000 -3.0997 4.3704"], "supercell_matrices": {"80 sites": [[0, 0, 2], [2, 0, 0], [0, 2, 0]]}}, "run_times": ["r²SCAN relaxation, force constants and local modes, in VASP, in the small cell, begun again by direct minimisation as density mixing had failed (80 atoms): 36,412 s on 16 vCPUs (AMD EPYC).", "HSE06 relaxation and displacements, in VASP, in the small cell (80 atoms): 4,323 s on 32 vCPUs (AMD EPYC).", "PBEsol relaxation and displacements, in VASP, in the small cell, begun again by direct minimisation as density mixing had failed (80 atoms): 2,883 s on 16 vCPUs (Intel Xeon).", "RPBE relaxation and displacements, in VASP, in the small cell (80 atoms): 1,262 s on 16 vCPUs (Intel Xeon).", "r²SCAN single point at another spin, in VASP, in the small cell (80 atoms): 399 s on 16 vCPUs (Intel Xeon)."]}